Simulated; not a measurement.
{"formula": "Bi4InS7", "space_group": "Cm", "property": "surface energy and work function", "of": {"face": "(1 0 0)", "terminations": ["half a plane of Bi, with S at 0.50 Å beneath it as cut", "half a plane of Bi, with S at 0.27 Å and S at 0.48 Å beneath it as cut"]}, "method": {"name": "r²SCAN+rVV10 on a slab", "program": "dft", "known_error": "In our r²SCAN tests, work functions were 0.2 eV too low on average and up to 0.7 (37 faces of 16 crystals), and five elements' mean surface energies within 21% of measurement; compounds' are untested."}, "notes": ["The surface stress is rough: in our test on one face of a metal, it went from 0.8 to 1.9 N/m with the mesh and the thickness.", "The cut leaves half of one plane on each side, and a face that ends in a whole plane can have very different values.", "The cut breaks 8.4 Bi–S (2.74 to 2.95 Å) and 6.3 In–S (2.65 to 2.72 Å) bonds per nm², for the two new faces together.", "The slab's two sides differ, so its energy and stress are their means, and any pair of numbers is in the order of the terminations.", "The slab is bare and stoichiometric. A learned potential (PET-OMat) chose its cut and starting positions, from which r²SCAN+rVV10 relaxed it, with its middle held. A reconstruction may have been missed, and no other thickness was tried.", "The values leave out spin–orbit coupling."], "caution": "Some of these results are doubtful; see the notes after them.", "structure": {"cell": {"a": 13.053, "b": 4.005, "c": 11.845, "beta": 106.65}, "sites": [["Bi", "2a", 0, 0, 0], ["Bi", "2a", 0.1371, 0, 0.4356], ["Bi", "2a", 0.31, 0, 0.1662], ["Bi", "2a", 0.6808, 0, 0.7956], ["In", "2a", 0.8965, 0, 0.5655], ["S", "2a", 0.0381, 0, 0.7762], ["S", "2a", 0.2925, 0, 0.6407], ["S", "2a", 0.3421, 0, 0.9469], ["S", "2a", 0.5211, 0, 0.5226], ["S", "2a", 0.6606, 0, 0.0318], ["S", "2a", 0.7522, 0, 0.3614], ["S", "2a", 0.9603, 0, 0.2151]], "relaxed_in": "r²SCAN+rVV10", "starting_structure": "a calculated one from the Alexandria database", "slab": {"atoms": 48, "thickness_A": 12.5, "surface_cell": {"a": 8.01, "b": 11.85, "gamma": 90.0}}}, "values": {"mean_surface_energy_J_per_m2": 0.32, "work_function_eV": null, "mean_tensile_surface_stress_averaged_over_directions_N_per_m": 0.7, "outer_atoms_move_out_from_slab_middle_A": [{"Bi": -0.26}, {"Bi": -0.22}]}, "ground_state": {"method": "r²SCAN+rVV10", "program": "dft", "energy_above_hull_meV_per_atom": 76, "magnetic_order": "none"}, "notes_on_the_results": {"notes": ["The crystal has next to no gap, but the slab has one of 1.18 eV, and its Fermi level is taken at the middle of that. So its levels are unreliable, and aren't given as values.", "The atoms of so soft a crystal can stay where the learned potential left them, with forces under the limit, so the outer atoms' moves are unsure.", "Another cut of this face gives 0.33 J/m², as the mean of its two sides.", "The remaining notes are on the crystal's structure and ground state.", "The crystal's relaxation moved far from the starting structure.", "The ground state's Fermi level lies about 0.6 eV above a gap of about 1.1 eV, with 1 electron between them for every 12 atoms."]}, "run_times": {"this_property": ["The learned potential PET-OMat, first guess at the structure, which DFT may not use (12 atoms): 9 s on 4 vCPUs (Intel Xeon).", "The learned potential PET-OMat, screening and relaxations of candidate slabs, 3 runs (at most 112 atoms): from 51 s (1 face) to 7.2 min (15 faces) on 16 vCPUs, summing to 9.3 min.", "r²SCAN+rVV10 relaxation in a fixed cell, 3 runs (cell with vacuum): from 4 s (12 atoms, 81 k-points, 7 steps) to 8 s (48 atoms, 20 k-points, 8 steps) on one H100 GPU, summing to 16 s.", "r²SCAN+rVV10 relaxation in a fixed cell, 2 runs (cell with vacuum): 1.9 min (72 atoms, 12 k-points, 11 steps) and 2.3 min (48 atoms, 20 k-points, 9 steps) on 16 vCPUs.", "r²SCAN+rVV10 single point, 6 runs: from 16 s (12 atoms, 112 k-points, cell with vacuum) to 75 s (48 atoms, 35 k-points, cell with vacuum) on 16 vCPUs, summing to 4.8 min.", "r²SCAN+rVV10 single point (12 atoms, 112 k-points, cell with vacuum): 68 s on 4 vCPUs (Intel Xeon 6975P-C).", "r²SCAN+rVV10 single point (24 atoms, 385 k-points): 6 s on one H100 GPU.", "r²SCAN+rVV10 single point with band energies, 2 runs (48 atoms, 35 k-points, bands at 14 k-points, cell with vacuum): 88 s to 1.7 min each on 16 vCPUs (Intel Xeon).", "Together these used 5.8 vCPU-hours and 23 s of an H100.", "These runs were for 5 cuts of its faces together."]}}